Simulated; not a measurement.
{"formula": "Ba3PtS2", "space_group": "Immm", "property": "electronic permittivity and Born charges", "method": {"name": "HSE06 perturbation theory, with the ions held, on the structure from r²SCAN+rVV10", "program": "dft", "known_error": "In our tests of HSE06 on 19 crystals without moments, the electronic permittivity was typically 2% from the measured one, and at worst 35% too low."}, "notes": ["The indices and the reflectance, at normal incidence, hold well below the gap and above the vibrations, and the polarisability is by Clausius and Mossotti's relation. A single permittivity is a mean over directions, and the single index and the reflectance follow from the mean electronic permittivity. The principal indices are listed lowest first, and the birefringence is their spread.", "Tensors have x along a and y in the plane of a and b, and a Born tensor is that of the atom at its site's listed position, with a row for each direction of the field. An element's sites are numbered in the structure's order.", "The structure's stability wasn't tested in HSE06.", "The values leave out spin–orbit coupling.", "The remaining notes are on the crystal's structure and ground state.", "The gap in r²SCAN+rVV10 is typically 20 to 30% too narrow, by our tests.", "With spin–orbit coupling a gap in r²SCAN+rVV10 is usually too narrow, so it needn't be nearer the real one than the gap without."], "caution": "Some of these results are doubtful; see the notes after them.", "values": {"electronic_permittivity": 5.55, "refractive_index": 2.35, "principal_refractive_indices": [2.329, 2.346, 2.389], "birefringence": 0.061, "reflectance_below_the_gap": 0.163, "electronic_polarisability_Å3_per_formula_unit": 27.9, "electronic_permittivity_tensor": [[5.51, 0, 0], [0, 5.71, 0], [0, 0, 5.42]], "born_charges_e": [{"site": "Ba1", "mean": 2.54, "tensor": [[2.3, 0, 0], [0, 2.98, 0], [0, 0, 2.35]]}, {"site": "Ba2", "mean": 2.51, "tensor": [[2.59, 0, 0], [0, 2.28, 0], [0, 0, 2.65]]}, {"site": "Pt", "mean": -2.05, "tensor": [[-2.09, 0, 0], [0, -2.2, 0], [0, 0, -1.85]]}, {"site": "S", "mean": -2.75, "tensor": [[-2.69, 0, 0], [0, -2.67, 0], [0, 0, -2.9]]}]}, "structure": {"cell": {"a": 4.498, "b": 6.372, "c": 13.556}, "sites": [["Ba", "2a", 0, 0, 0], ["Ba", "4i", 0, 0, 0.3329], ["Pt", "2d", 0.5, 0, 0.5], ["S", "4j", 0.5, 0, 0.1674]], "relaxed_in": "r²SCAN+rVV10", "starting_structure": "a calculated one from the Alexandria database"}, "ground_state": {"method": "r²SCAN+rVV10", "program": "dft", "energy_above_hull_meV_per_atom": 61, "magnetic_order": "none"}, "notes_on_the_results": {"notes": ["Those differ slightly, which adds to the error of any difference between the runs, and can by itself fail a check.", "The field's k-mesh was a little too coarse. So HSE06's response is corrected by two thirds of the change that r²SCAN shows from that mesh to a converged one, since HSE06's electronic permittivity changed by about that share in our tests. Uncorrected, the mean electronic permittivity is 5.41."]}, "run_times": {"this_property": ["HSE06 single point (6 atoms, 24 k-points): 6 s on 16 vCPUs (Intel Xeon).", "HSE06 DFPT permittivity and Born charges with their ground state (6 atoms, 24 k-points): 13 min on 16 vCPUs (Intel Xeon).", "r²SCAN DFPT permittivity and Born charges with their ground state (6 atoms, 24 k-points): 95 s on 4 vCPUs (Intel Xeon).", "r²SCAN DFPT permittivity and Born charges with their ground state (6 atoms, 72 k-points, 243-point k-mesh for the density and further k-points of its own for the field's response): 66 s on 4 vCPUs (AMD EPYC).", "Together these used 3.8 vCPU-hours."]}}